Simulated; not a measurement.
{"formula": "TiW", "space_group": "P2_1/m", "property": "magnetic ground state among collinear orders", "method": {"name": "r²SCAN", "program": "dft", "known_error": "On metals with no moment on V to Ni or in an f shell in our tests, it told rightly whether a magnet has a net moment or is an antiferromagnet in 4 of 7, gave moments to 7 of 18 that have no magnetic order, and made weak magnets' moments several times too large. Its competing phases and elements may have used one too. Put on one zero, their energies agreed within 0.13 meV per atom in nine of ten, but about one magnetic run in fifty ended in another state."}, "notes": ["The moments are spins alone, and a site's is that within a sphere whose radius is about 0.4 of its atom's shortest bond.", "A label such as Ti1 counts that element's sites, in the structure's order.", "The values with spin–orbit coupling rest on a further run, with no atom moved and the spins started along c. All the others leave it out.", "r²SCAN can give a metal moments that are too large, or that the real one lacks, and can choose the wrong order."], "caution": "Some of these results are doubtful; see the notes after them.", "structure": {"cell": {"a": 6.355, "b": 4.496, "c": 6.967, "beta": 103.06}, "sites": [["Ti", "2e", 0.0347, 0.25, 0.1675], ["Ti", "2e", 0.5488, 0.25, 0.1689], ["Ti", "2e", 0.7066, 0.25, 0.8269], ["W", "2e", 0.2067, 0.25, 0.8255], ["W", "2e", 0.373, 0.25, 0.5013], ["W", "2e", 0.8783, 0.25, 0.5069]], "relaxed_in": "r²SCAN", "starting_structure": "a calculated one from the Open Quantum Materials Database"}, "values": {"magnetic_order": "antiferromagnetic", "kind_of_order_is_decided_in_this_method": true, "net_moment_μB_per_formula_unit": 0.0, "site_moments_μB": {"Ti1": [0.19, -0.19], "Ti2": [0.24, -0.24], "Ti3": [0.61, -0.61], "W1": [0.17, -0.17], "W2": [0.07, -0.07], "W3": [0.04, -0.04]}, "with_spin_orbit": {"sizes_of_spin_moments_μB": {"Ti": {"from": 0.19, "to": 0.59}, "W": {"from": 0.04, "to": 0.16}}}, "without_it_on_the_same_k_points": {"sizes_of_spin_moments_μB": {"Ti": {"from": 0.18, "to": 0.59}, "W": {"from": 0.04, "to": 0.17}}}, "list_of_orders": [{"order": "the ground state's order (spins opposed in all of the Ti2–Ti3 pairs at 4.46 Å, none of the Ti3–Ti3 pairs at 4.50 Å, none at 4.55 Å and all at 6.98 Å)", "energy_meV_per_magnetic_atom": -0.8}, {"order": "parallel spins", "energy_meV_per_magnetic_atom": 0}, {"order": "spins opposed in all of the Ti3–Ti3 pairs at 4.50 Å, half at 4.55 Å and none at 6.98 Å (0.5 μB on only 1/3 of the Ti)", "energy_meV_per_magnetic_atom": 7.3}]}, "ground_state": {"method": "r²SCAN", "program": "dft", "energy_above_hull_meV_per_atom": 68}, "notes_on_the_results": {"notes": ["By their coarse meshes of k-points, the list's energies can be several meV off.", "Another structure of this formula, one from OQMD in space group Cmmm, lies 22 meV per atom below the crystal.", "Spins are parallel out to 4.55 Å, and opposed in all of the Ti3–Ti3 pairs at 5.22 Å and in none at 6.36 Å. That leaves out the Ti atoms with smaller moments. The spins form (001) layers 2.4 to 4.4 Å apart, two up and two down.", "This is the lowest state found from 34 collinear starts. The list's distances and energies, per magnetic atom, are from rougher runs with fewer k-points, on the structure relaxed from parallel spins. With the two compared states relaxed and with the full k-points, this state lies 4.4 meV per magnetic atom below parallel spins. The list leaves out further states, from +8.8 up. The atoms that count as magnetic here are 1/3 of the Ti."]}}